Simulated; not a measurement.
{"formula": "Sn3As2S6", "space_group": "P-3", "property": "Mössbauer parameters", "of": {"nucleus": "119Sn"}, "method": {"name": "r²SCAN+rVV10", "program": "dft", "known_error": "In our tests its isomer shifts missed 27 measured ones by 0.12 mm/s on average, and its splittings were typically a quarter off, and too large for tin(II)."}, "notes": ["The parameters are for atoms at rest. Velocities are for the γ ray of 23.87 keV. The splitting has the sign of eQVzz, for the excited level's tabulated quadrupole moment Q of −132 mb (Stone, IAEA, INDC(NDS)-0833, 2021). A site's number counts its element's sites in the structure's order.", "The isomer shift is against CaSnO₃ or SnO₂, from the density at the nucleus by a straight line that is fitted to the measured shifts of 27 sites. How well it ranks similar crystals hasn't been tested.", "Spin–orbit coupling is left out, which can move the gradients at and beside Sn. In our tests it moved some heavy elements' by next to nothing, and Bi's in Bi₂Se₃ by over half."], "caution": "The crystal's structure or ground state is in some doubt; see the notes after the results.", "values": {"sites": {"Sn1": {"isomer_shift_mm_per_s": 3.94, "quadrupole_splitting_mm_per_s": 0.03, "Vzz_1e21_V_per_m2": -0.31, "asymmetry": 0, "Vzz_axis": "along c"}, "Sn2": {"isomer_shift_mm_per_s": 3.92, "quadrupole_splitting_mm_per_s": 0.17, "Vzz_1e21_V_per_m2": -2.0, "asymmetry": 0, "Vzz_axis": "along c"}}, "mean_isomer_shift_mm_per_s": 3.93}, "structure": {"cell": {"a": 6.926, "c": 6.605}, "sites": [["Sn", "1a", 0, 0, 0], ["Sn", "2d", "1/3", "2/3", 0.4071], ["As", "2d", "1/3", "2/3", 0.9042], ["S", "6g", 0.0921, 0.3578, 0.7272]], "relaxed_in": "r²SCAN+rVV10", "starting_structure": "a calculated one from the Alexandria database"}, "ground_state": {"method": "r²SCAN+rVV10", "program": "dft", "energy_above_hull_meV_per_atom": 156, "magnetic_order": "none"}, "notes_on_the_results": {"notes": ["By Löwdin's projections, Sn1's valence shell holds 1.89 s and 1.62 p electrons, of which the p orbital along the axis of Vzz holds 0.54 electrons, and the two across it 0.54 each on average; Sn2's valence shell holds 1.91 s and 1.57 p electrons, of which the p orbital along the axis of Vzz holds 0.54 electrons, and the two across it 0.52 each on average. These counts move charge from anions to cations, so they compare only between sites with like neighbours, and to about 0.03 electron. In our tests an imbalance of under 0.2 electron followed the gradient poorly. In a few test crystals an s electron was worth about +3.6 mm/s of shift, and a p electron −0.4.", "The remaining notes are on the crystal's structure and ground state.", "In r²SCAN+rVV10, a gap as narrow as this crystal's is often half the real one, or less."]}, "run_times": {"this_property": ["r²SCAN+rVV10 single point with electric field gradients (11 atoms, 150 k-points): 19 s on 4 vCPUs (AMD EPYC).", "r²SCAN+rVV10 single point (11 atoms, 150 k-points): 22 s on 4 vCPUs (AMD EPYC).", "Together these used 2.7 vCPU-minutes."]}}